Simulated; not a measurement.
{"property": "adsorption energy", "adsorbate": "SiHCl3", "adsorbate_name": "trichlorosilane", "adsorbate_formula": "HCl3Si", "surface": "bare C54-TiSi₂(001)", "series": ["Adsorption of the chlorosilanes on bare C54-TiSi₂(001), changing the number of Cl", "Adsorption of SiHCl3 on bare silicides and aluminides, changing the compound"], "definition": "The energy of the slab with one adsorbate, less those of the relaxed clean slab and the free adsorbate, so that a negative one means binding. It has no zero-point, thermal or spin–orbit term.", "method": "Plane-wave PAW DFT, with a dipole correction and Gaussian smearing of 0.2 eV, extrapolated to none. r²SCAN+rVV10 relaxed the slabs at a cutoff of 570 eV with a shifted 2×2 mesh, and their energies are single points with a Γ-centred 3×3 mesh. rev-vdW-DF2, vdW-DF2 and optB88-vdW each relaxed the lowest structure and its references again, with no search of its own (so a looser form may be lower in it) and with the slab scaled to its own lattice, at 510 eV (570 for vdW-DF2 and optB88-vdW). The free adsorbate is in a box, at Γ with 0.01 eV of smearing. The DFT code's cutoffs are the middle of a smooth edge, and its single points have its search for lower electronic states. The slab's runs have no spin.", "slab": "The slab was cut from the bulk crystal, with 4 atomic layers. The lowest 2 are held at the bulk's places. Its cell has 32 Ti and 64 Si, and one adsorbate on one side, which is 0.64 per nm².", "search": "The learned potential PET-MAD with D3 and another learned potential proposed poses from 208 starts and 48 further moves. DFT took a few steps in 13 trials, and went on to relax 8. The search was for the whole molecule, and didn't look for its reactions, whose products may lie much lower. Starts were put in contact, so a barrier may lie between the gas and a structure here.", "known_errors": "This sort of face wasn't checked against measurements. On others r²SCAN+rVV10 mostly bound small adsorbates too strongly, with mean errors of 23% for atoms, radicals and CO on bare metals, 31% for other molecules there and 41% on bare conducting compounds. Against the RPA on its own structures, on Cu, Ru, Mo and TiN, r²SCAN+rVV10 bound molecules more strongly by 0.42 eV on average (44%, in 38 cases), and atoms and radicals by 0.45 eV (12%, in 17). rev-vdW-DF2 did so by 21% and 13%. In 70 random cases, two searches that were at least as thorough as this one differed by over 0.05 eV in five (by up to 1.2 eV, or about 50%), and in a sixth only one of them found a minimum with the molecule whole. So a lower structure is missed in a few per cent or more. In 25 cases, 1.3 to 2 times the area moved the energy by 0.02 eV on average (1%), and 0.19 at most. On ten metallic faces two more held layers moved CO's and O's energies by 0.06 eV on average (2%), and by 0.13 at most.", "notes": ["This four-layer slab takes a slight (2×1) distortion, which is calculated and not a measured one.", "The energies here count from a higher, metastable form."], "adsorption_energy_eV": {"r²SCAN+rVV10": -0.8, "rev-vdW-DF2": null, "vdW-DF2": null, "optB88-vdW": -0.85}, "why_null": {"rev-vdW-DF2": "It didn't keep this form in that functional. It is split into Cl2HSi (bonded to the surface's Si and Ti) and Cl (bonded to the surface's Ti). Within the adsorbate 1 Si–Cl bond opened. Within the slab 1 Si–Si bond opened.", "vdW-DF2": "The slab doesn't keep its form in that functional, where atoms of the clean one moved by up to 1.0 Å."}, "agreement": "The 2 functionals agree on the sign. They span 0.05 eV, or 6% of r²SCAN+rVV10's value.", "lower_product_from_another_start": {"about": "So in r²SCAN+rVV10 the whole adsorbate is at best metastable. The barrier to this wasn't calculated and may be high, and other products may lie lower.", "binding": "It is split into Cl2HSi (bonded to the surface's Si and Ti) and Cl (bonded to the surface's Ti). Within the adsorbate 1 Si–Cl bond opened.", "energy_from_the_same_zero_eV": {"r²SCAN+rVV10": -2.59, "rev-vdW-DF2": -2.59, "vdW-DF2": null, "optB88-vdW": -2.67}, "why_null": {"vdW-DF2": "The slab doesn't keep its form in that functional, where atoms of the clean one moved by up to 1.0 Å."}}, "log10_of_the_desorption_rate_per_s": {"about": "Only an estimate, which takes the binding energy for the barrier. Its prefactor of 1e16 per second is assumed, and could be off by two or three powers of ten. Each 0.1 eV of error in the energy is about another, and r²SCAN+rVV10 mostly binds too strongly, so the true rate is probably higher, and may lie outside the range. A reaction may come first.", "150 °C": {"r²SCAN+rVV10": 6, "range_over_the_functionals": [6, 6]}, "300 °C": {"r²SCAN+rVV10": 9, "range_over_the_functionals": [9, 9]}}, "in_r²SCAN+rVV10": {"geometry": {"about": "A bond here is a distance within 0.4 Å of the sum of two covalent radii, or 0.3 Å with H.", "binding": "2 of its Cl are each bonded to 1 Ti of the surface.", "bonds_to_the_surface": {"adsorbate Cl (which had bonds to 1 Si) to surface Ti": {"ang": [2.75, 2.77], "bond_index_ICOBI": [0.19, 0.18]}}, "height_of_its_lowest_Cl_over_the_outermost_Si_and_Ti_ang": 2.73, "its_most_changed_bonds_free_and_adsorbed_ang": {"Si–Cl": [[2.03, 2.072], [2.03, 2.071], [2.03, 2.028]], "Si–H": [[1.466, 1.463]]}, "largest_move_in_the_slab_but_for_H_ang": {"Si": 0.08}, "shortest_distance_to_its_periodic_images_ang": 9.41}, "parts_of_the_energy_eV": {"straining_the_slab": 0.07, "straining_the_adsorbate": 0.07, "joining_the_two_in_those_shapes": -0.94}, "rVV10's_term_within_the_whole_eV": -0.36, "bader_charges_e": {"net_on_the_adsorbate's_atoms": -0.11, "at_its_closest_bonds_before_and_after": {"adsorbate Cl (which had bonds to 1 Si)": [-0.77, -0.8], "surface Ti": [1.23, 1.26]}}, "dipole_of_the_free_adsorbate_debye": 0.76, "work_function_clean_and_covered_eV": [3.84, 3.58], "d_band_centre_of_the_clean_site_from_the_fermi_level_eV": {"Ti": 0.96}, "vibrations": {"about": "Harmonic and unscaled. The slab is fixed but for atoms bonded to the adsorbate (unless 6.5 or more times as heavy as their partner), so some modes are partly the slab's. The zero-point change is with all of it fixed. The adsorbed list has only modes with over 12% of their kinetic energy on the adsorbate. Modes against the surface are rough, and those under 100 cm⁻¹ aren't listed.", "free_per_cm": [2303, 805, 803, 595, 593, 489, 250, 173, 173], "adsorbed_per_cm": [2301, 731, 700, 570, 529, 443, 243, 236, 219, 213, 190, 167], "change_of_zero_point_energy_on_adsorption_eV": 0.0}, "other_relaxed_structures": [{"binding": "2 of its Cl are each bonded to 1 Ti of the surface.", "closest_bonds": ["adsorbate Cl (which had bonds to 1 Si) to surface Ti, 2.81 Å", "adsorbate Cl (which had bonds to 1 Si) to surface Ti, 2.81 Å"], "energy_from_the_same_zero_eV": -0.74}, {"binding": "1 of its Cl is bonded to 1 Ti of the surface.", "closest_bonds": ["adsorbate Cl (which had bonds to 1 Si) to surface Ti, 2.67 Å"], "energy_from_the_same_zero_eV": -0.68}], "structure": {"about": "In Å, from the slab's nearest atom, with z along the outward normal.", "cell_ang": [[12.547, 0.0, 0.0], [-1.763, 12.492, 0.0], [0.0, 0.0, 27.0]], "adsorbate": ["Si 2.39 -0.03 3.25", "H 2.87 -1.30 2.71", "Cl 0.43 0.29 2.70", "Cl 3.65 1.52 2.70", "Cl 2.40 -0.03 5.28"], "nearest_atoms_of_the_slab": ["Ti 0.00 0.00 0.00", "Ti 4.24 1.59 -0.01", "Si 2.64 -0.75 -0.11", "Ti 3.55 -3.17 -0.07", "Si 1.59 2.37 -0.13", "Si 5.16 -0.86 -0.05", "Si 0.83 -2.73 0.04", "Si -0.93 2.44 -0.06", "Si 3.43 4.32 0.02", "Si -2.77 0.42 0.03"]}}, "as_the_other_functionals_relaxed_it": {"optB88-vdW": {"lattice_longer_by_percent": 1.0, "bond_from_its_Cl_to_Ti_ang": 2.74}}, "orbital_levels_from_the_vacuum_eV": {"about": "An empty level within 1.2 eV of the vacuum is left out.", "r²SCAN+rVV10": {"free_adsorbate": {"highest_filled": -8.33}}}, "runs_below": "They are those on the slab with its adsorbate, and any that ran out of memory. The references' had like inputs, and are left out with their warnings. The first steps were stopped after six on purpose, which the DFT code can call a failure.", "run_times": ["relaxations with a learned potential, and not DFT (101 atoms): 25 s on one shared H100.", "search for poses with the learned potential PET-MAD-S 1.6.0 and D3 (101 atoms): 656 s on 16 vCPUs (Intel Xeon).", "r²SCAN+rVV10 first steps from several poses in the DFT code, 4 runs (101 atoms): 443 to 1,248 s each on 8 vCPUs (AMD EPYC, Intel Xeon).", "r²SCAN+rVV10 relaxation, 7 runs (101 atoms): 82 to 390 s each on 8 vCPUs (AMD EPYC, Intel Xeon).", "r²SCAN+rVV10 forces at displaced structures, for vibrations, in the DFT code (101 atoms): 2,381 s on 8 vCPUs (AMD EPYC).", "r²SCAN+rVV10 single point, 4 runs (101 atoms): 310 to 691 s each on 16 vCPUs (AMD EPYC, Intel Xeon).", "rev-vdW-DF2 relaxation, 2 runs (101 atoms): 237 to 1,105 s each on 8 vCPUs (AMD EPYC).", "rev-vdW-DF2 single point, 2 runs (101 atoms): 52 to 66 s each on 16 vCPUs (AMD EPYC).", "vdW-DF2 relaxation, 2 runs (101 atoms): 1,163 to 1,815 s each on 8 vCPUs (Intel Xeon).", "vdW-DF2 single point, 2 runs (101 atoms): 77 to 160 s each on 16 vCPUs (AMD EPYC, Intel Xeon).", "optB88-vdW relaxation, 2 runs (101 atoms): 254 to 376 s each on 8 vCPUs (AMD EPYC).", "optB88-vdW single point, 2 runs (101 atoms): 61 to 86 s each on 16 vCPUs (AMD EPYC)."]}